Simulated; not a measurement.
{"formula": "NaZn2GaSe4", "space_group": "I-42m", "property": "band gap", "method": {"name": "HSE06, without phonons or spin–orbit coupling, but for the values that name the coupling", "program": "dft", "known_error": "In our tests on 150 semiconductors to which it gave 1 to 4 eV, HSE06 missed the measured gap by 0.3 eV on average, and was up to about 1 eV too narrow in ionic ones."}, "notes": ["In our tests on 16 gaps under 4 eV, HSE06 with the coupling was 0.2 eV narrower than measured on average, and it can be 1 eV narrower in an ionic crystal."], "structure": {"cell": {"a": 5.969, "c": 10.908}, "sites": [["Na", "2a", 0, 0, 0], ["Zn", "4d", 0, 0.5, 0.25], ["Ga", "2b", 0, 0, 0.5], ["Se", "8i", 0.2269, 0.2269, 0.3673]], "relaxed_in": "r²SCAN+rVV10", "starting_structure": "a calculated one, made by putting other elements into a structure from the Materials Project or the Crystallography Open Database and relaxing it with the learned potential PET-OMat"}, "values": {"band_gap_eV": 2.43, "gap_type": "direct", "valence_top_at": "Γ", "conduction_bottom_at": "Γ", "least_direct_gap_eV": 2.43, "band_gap_with_spin_orbit_eV": 2.34}, "ground_state": {"method": "r²SCAN+rVV10", "program": "dft", "energy_above_hull_meV_per_atom": 54, "band_gap_eV": 1.87, "magnetic_order": "none"}, "notes_on_the_results": {"notes": ["The gap with spin–orbit coupling is HSE06's, less the 0.09 eV that the coupling takes from the gap in r²SCAN on this structure."]}, "run_times": {"this_property": ["HSE06 single point with band energies (8 atoms, 75 k-points, bands at 5 k-points): 27 s on 16 vCPUs (Intel Xeon).", "r²SCAN single point, 2 runs (8 atoms): 5 s (75 k-points) and 19 s (200 k-points) on 4 vCPUs.", "r²SCAN single point with band energies, 2 runs (8 atoms, 75 k-points): 10 s (bands at 49 k-points) and 10 s (bands at 3 k-points) on 4 vCPUs.", "r²SCAN+SOC single point with band energies (8 atoms, 75 k-points, with a search for the band edges over many further k-points): 38 s on 16 vCPUs (Intel Xeon).", "Together these used 20 vCPU-minutes.", "Of these, the runs added for a study of the band edges with spin–orbit coupling (methods run: r²SCAN, r²SCAN+SOC) used 13 vCPU-minutes.", "A calculation may also rest on runs that weren't added for it."]}}